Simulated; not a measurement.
{"formula": "C2H5N11O2", "space_group": "P-1", "property": "relaxed structure and formation energy", "method": {"name": "r²SCAN+rVV10", "program": "dft", "known_error": "On molecular and organic crystals with hydrogen in our tests, none with a Hubbard U, it put 14 formation energies 0.1 eV per atom below their measured enthalpies, and made volumes 5% too small, on average. Its competing phases and elements may have used any of our builds. Put on one zero, their energies agreed within 0.13 meV per atom in nine of ten, but about one magnetic run in fifty ended in another state."}, "notes": ["DFT took every step of the relaxation. No distortion of lower symmetry was looked for, except any that an order of spins or orbitals brings, so the crystal may be unstable against one.", "The hull is built from a list of measured and predicted phases of these elements, in the same method. Most of those were relaxed by a learned potential and then loosely by DFT, which in a few left the potential's cell as it was.", "The formation energy leaves out zero-point energy, which matters with so much hydrogen, and in our tests those of compounds rich in N–H bonds lay 0.06 to 0.19 eV per atom below their measured enthalpies.", "The cohesive energy is relative to free atoms, and not to free molecules.", "An organic compound can lie far above the hull and still keep, since its bonds change only over high barriers.", "The groups are judged by their atoms' distances, and leave out bonds to metals.", "A label such as C1 counts that element's sites, in the structure's order.", "The formation energy is relative to graphite, H₂ molecules, O₂ molecules and N₂ molecules.", "Our list of phases has no other structure of this formula, so none was compared.", "In a crystal of molecules, the gap in r²SCAN+rVV10 was typically 35 to 45% narrower than by G₀W₀ in our tests."], "structure": {"cell": {"a": 6.992, "b": 7.202, "c": 8.709, "alpha": 68.28, "beta": 86.98, "gamma": 78.79}, "sites": [["C", "2i", 0.028, 0.286, 0.3382], ["C", "2i", 0.4455, 0.1443, 0.8006], ["H", "2i", 0.0012, 0.7526, 0.937], ["H", "2i", 0.111, 0.9475, 0.6374], ["H", "2i", 0.2074, 0.8525, 0.8915], ["H", "2i", 0.2191, 0.5999, 0.9271], ["H", "2i", 0.3278, 0.5569, 0.2917], ["O", "2i", 0.2964, 0.883, 0.3636], ["O", "2i", 0.4909, 0.1012, 0.3093], ["N", "2i", 0.095, 0.2258, 0.4952], ["N", "2i", 0.109, 0.4356, 0.2335], ["N", "2i", 0.1129, 0.7953, 0.7041], ["N", "2i", 0.135, 0.7454, 0.8772], ["N", "2i", 0.234, 0.2075, 0.9612], ["N", "2i", 0.2224, 0.3411, 0.489], ["N", "2i", 0.2264, 0.4626, 0.3358], ["N", "2i", 0.2947, 0.0769, 0.8862], ["N", "2i", 0.3455, 0.3467, 0.9201], ["N", "2i", 0.4391, 0.9536, 0.2989], ["N", "2i", 0.4818, 0.309, 0.8184]], "relaxed_in": "r²SCAN+rVV10", "before_relaxation": {"source": "a measured one from the Crystallography Open Database", "space_group": "P-1", "cell": {"a": 7.108, "b": 7.304, "c": 8.78, "alpha": 68.35, "beta": 86.95, "gamma": 80.31}, "sites": [["C", "2i", 0.0311, 0.2845, 0.3362], ["C", "2i", 0.4428, 0.1469, 0.8032], ["H", "2i", 0.015, 0.747, 0.9309], ["H", "2i", 0.105, 0.931, 0.65], ["H", "2i", 0.201, 0.843, 0.8909], ["H", "2i", 0.209, 0.615, 0.921], ["H", "2i", 0.322, 0.54, 0.299], ["O", "2i", 0.295, 0.8834, 0.3514], ["O", "2i", 0.4887, 0.0998, 0.3003], ["N", "2i", 0.0962, 0.2222, 0.4916], ["N", "2i", 0.1132, 0.4314, 0.2319], ["N", "2i", 0.1129, 0.7949, 0.7047], ["N", "2i", 0.1343, 0.744, 0.8777], ["N", "2i", 0.2267, 0.2112, 0.9545], ["N", "2i", 0.2271, 0.3347, 0.4857], ["N", "2i", 0.2328, 0.4555, 0.3336], ["N", "2i", 0.2925, 0.0774, 0.8851], ["N", "2i", 0.3362, 0.3517, 0.9132], ["N", "2i", 0.4384, 0.9524, 0.2904], ["N", "2i", 0.4768, 0.3128, 0.8165]]}}, "values": {"formation_energy_eV_per_atom": 0.083, "energy_above_hull_meV_per_atom": 477, "cohesive_energy_eV_per_atom": 4.19, "band_gap_eV": 2.19, "gap_is_direct": false, "least_direct_gap_eV": 2.2, "density_g_per_cm3": 1.79, "volume_Å3_per_atom": 9.99, "magnetic_order": "none", "covalent_groups_of_non_metals_per_formula_unit": {"CH5N6": 1, "CN5O2": 1}, "dimensions_of_bonding": 0, "is_polar": false, "nearest_neighbours_Å": {"H–N": 1.03, "O–N": 1.22, "N–N": 1.3, "C–N": 1.32}, "neighbours": {"C1 and C2": "3 N at 1.32 to 1.43 Å", "H1, H2, H3, H4 and H5": "1 N at 1.03 to 1.05 Å, facing 1 N at 1.82 to 1.91 Å (N–H···N 154 to 174°)", "O1 and O2": "1 N at 1.22 Å", "N1, N2, N8 and N11": "1 N at 1.32 to 1.33 Å and 1 C at 1.32 to 1.35 Å (N–N–C 101 to 105°)", "N3": "1 H at 1.03 Å, 1 C at 1.37 Å and 1 N at 1.42 Å (C–N–N 114°)", "N4": "3 H (1 at 1.04 and 2 at 1.05 Å) and 1 N at 1.42 Å", "N5, N6 and N9": "2 N at 1.30 to 1.33 Å (107 to 110° apart)", "N7": "1 H at 1.04 Å and 2 N at 1.30 and 1.33 Å (N–N–N 115°)", "N10": "2 O at 1.22 Å (126° apart) and 1 C at 1.43 Å"}, "lowest_mixture_of_other_formulas": [{"formula": "N2", "space_group": "P4_2/mnm", "share_of_atoms": 0.475, "formation_energy_eV_per_atom": -0.047, "structure_is_from": "the Materials Project"}, {"formula": "NH4CH2O2N", "space_group": "Ibam", "share_of_atoms": 0.344, "formation_energy_eV_per_atom": -0.731, "structure_is_from": "the Materials Project"}, {"formula": "NH4HCO3", "space_group": "Pccn", "share_of_atoms": 0.125, "formation_energy_eV_per_atom": -0.965, "structure_is_from": "the Materials Project"}, {"formula": "C", "share_of_atoms": 0.056}], "energy_above_that_mixture_meV_per_atom": 477}, "measured": ["Measured at 153 K: a = 7.108 Å, b = 7.304 Å, c = 8.780 Å, α = 68.35°, β = 86.95° and γ = 80.31° (Lin et al., Journal of Materials Chemistry A, 2013; COD 7239519). The relaxed volume is 4.3% smaller. In the measured cell, the relaxed fractional coordinates put every atom within 0.15 Å of its measured place.", "Measured: volume 10.44 Å³/atom (153 K, diffraction)."], "notes_on_the_results": {"notes": ["The strongest bonds, judged by their lengths, form separate CH₅N₆ and CO₂N₅ groups, and the shortest contact between those is H–N at 1.82 Å. Between atoms other than H it is N–N at 2.84 Å.", "Started from a learned potential's guess instead, DFT ends with 12 of the 40 atoms over 0.15 Å from the places that are given, by up to 0.49 Å for O, in a cell that is strained by up to 11%. That is 24 meV higher for all 40 atoms together, though on another k-mesh.", "The relaxed crystal is itself among the listed phases, and the Materials Project or the COD lists a sample in its space group.", "No moments survive from a start with parallel spins.", "The band gap is indirect, from the zone-boundary point k = (0, 0.5, 0) to the zone-boundary point k = (0.5, 0, 0). The least direct gap lies at the zone-boundary point k = (0.5, 0, 0). Here k is in the reciprocal axes of the conventional cell."]}, "run_times": {"relaxation_and_ground_state": ["The learned potential PET-MAD, first guess at the structure, which DFT may not use (40 atoms): 43 s on 4 vCPUs (AMD EPYC).", "r²SCAN+rVV10 single point, 2 runs (40 atoms, spin-polarised): 10 s (3×3×3 k-mesh) and 13 s (24 k-points) on 16 vCPUs (AMD EPYC).", "r²SCAN+rVV10 relaxation, 7 runs (40 atoms): from 9 s (24 k-points, 2 steps) to 34 s (3×3×3 k-mesh, 17 steps) on 16 vCPUs (AMD EPYC), summing to 2.3 min.", "r²SCAN+rVV10 single point with band energies, 2 runs (40 atoms, 36 k-points): 13 s (bands at 45 k-points) and 20 s (bands at 106 k-points) on 16 vCPUs (AMD EPYC).", "Together these used 54 vCPU-minutes."]}}